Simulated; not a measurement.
{"formula": "Sr6Al7O16F", "space_group": "I-42d", "property": "point defect", "of": {"defect": "Cl on O's site", "site": ["O", "16e", 0.0669, 0.1907, 0.3119]}, "method": {"name": "r²SCAN supercell at one k-point, searched from several starting structures in PBEsol, corrected for its size, and set against HSE06's band edges", "program": "VASP 6.6.1, with our DFT code for the band edges and the permittivity, and pydefect 0.10.1 for the correction"}, "notes": ["The remaining notes are on the crystal's structure and ground state.", "The gap in r²SCAN is typically 20 to 30% too narrow, by our tests."], "caution": "Some of these results are doubtful; see the notes after them.", "structure": {"cell": {"a": 12.376, "c": 12.187}, "sites": [["Sr", "8c", 0, 0, 0.2993], ["Sr", "8d", 0.1057, 0.25, 0.125], ["Sr", "8d", 0.6403, 0.25, 0.125], ["Al", "4a", 0, 0, 0], ["Al", "8d", 0.3731, 0.25, 0.125], ["Al", "16e", 0.0163, 0.7301, 0.392], ["O", "16e", 0.0378, 0.2021, 0.7262], ["O", "16e", 0.048, 0.6021, 0.3373], ["O", "16e", 0.0669, 0.1907, 0.3119], ["O", "16e", 0.1474, 0.7153, 0.8309], ["F", "4b", 0, 0, 0.5]], "relaxed_in": "r²SCAN", "starting_structure": "a guess, made by putting other elements into another crystal's structure, and relaxing or resizing it with learned potentials"}, "values": {"host_band_gap_eV": 5.26, "stable_charges": [1, 0, -1], "transition_levels": [{"charges": "+1/0", "above_valence_band_eV": 3.9, "below_conduction_band_eV": 1.36}, {"charges": "0/-1", "above_valence_band_eV": 4.17, "below_conduction_band_eV": 1.1}], "formation_energy_with_fermi_level_at_valence_band_top_eV": {"+1": -1.57, "0": 2.32, "-1": 6.49}, "formation_energy_with_fermi_level_in_mid_gap_eV": 1.06, "growth_for_these_energies": {"favours_the_defect": "most", "chemical_potentials_from_elements_at_0_K_eV": {"Cl": -4.54, "O": -5.31}, "in_equilibrium_with": ["solid Sr₃Al₄O₉ (structure by analogy)", "solid Sr₂Al₃O₆F (structure by analogy)", "solid Sr₃AlO₄F from the Materials Project", "solid Sr₆Al₇O₁₆ (structure by analogy)", "solid Sr₆Al₇O₁₆Cl from the Materials Project"]}, "unpaired_electrons": {"+1": 0, "0": 1, "-1": 0}, "capture_of_a_carrier": {"charge_before": 0, "captures": "hole", "zero_phonon_line_eV": 3.9, "relaxation_energy_eV": 2.54, "mean_phonon_energy_meV": null, "huang_rhys_factor": null, "classical_barrier_to_nonradiative_capture_eV": null, "emission_peak_if_radiative_eV": 1.36, "emission_width_at_300_K_eV": 0.91}}, "ground_state": {"method": "r²SCAN", "program": "our DFT code", "energy_above_hull_meV_per_atom": 1, "magnetic_order": "none"}, "notes_on_the_results": {"notes": ["Charges from +1 to −1 were calculated, in a supercell of 60 atoms whose images lie 10.7 Å apart. There, at one mean-value k-point, away from Γ, VASP relaxed twelve defect structures with PBEsol, and then, with r²SCAN, the best at each charge that the defect held. A relaxation stops, often at its first step in the second functional, once it is predicted to gain under 4 meV more in the first or 8 meV in the second, and that gain is counted. One that runs out of steps may have up to 50 meV left. The size correction (after Kumagai and Oba) uses a static permittivity of 9.0 to 9.4 by axis. Of three sites it is on the one that is lowest at a charge of +1, by 0.78 and 0.87 eV in PBEsol. Its other charges were started only there, and on another site its levels may differ. Of the four sites that O has, only three were calculated.", "Aligned by the mean electrostatic potential, HSE06's valence-band top lies 0.79 eV below r²SCAN's, and its conduction-band bottom 0.30 eV above r²SCAN's, whose gap is 4.17 eV with the supercell's settings. Unless it is said below, a deep level stays put while those edges move, so its depth changes by that edge's shift.", "At a charge of +1, it has 1 Al at 2.18 Å and 3 Sr at 2.79 to 2.90 Å, where O had 1 Al at 1.72 Å and 3 Sr at 2.44 to 2.51 Å, and lies 0.4 Å off the site, and one Sr atom has moved 0.7 Å away from the defect's site. At a charge of 0, with one unpaired electron and 35% of the atoms' spin on one Al, it has 3 Sr at 2.83 to 3.37 Å, 3 O at 3.25 to 3.43 Å and 1 Al at 3.30 Å, where O had 1 Al at 1.72 Å, 3 Sr at 2.44 to 2.51 Å and 2 O at 2.94 Å (of which 1 Sr is now 5.49 Å away), and lies 2.9 Å off the site. At a charge of −1, it has 2 Sr at 2.84 to 2.90 Å and 4 O at 3.34 to 3.45 Å, where O had 1 Al at 1.72 Å, 3 Sr at 2.44 to 2.51 Å and 1 O at 2.93 Å (of which 2 Sr are now 3.70 to 5.67 Å away and 1 Al is now 3.55 Å away), and lies 3.3 Å off the site.", "At a charge of 0 the defect can capture a hole from the valence-band top, which frees 3.90 eV. The atoms then rearrange, by 18.7 amu^½ Å in mass-weighted distance, and give 2.54 eV to phonons, so the emission peaks at 1.36 eV. Of that relaxation, 0.47 eV is the correction for the cell's size, mostly for the ions' polarisation beyond it. The motion and its forces are only those within the cell. An atom moves by 1.5 Å or more, so that distance is too long if a like site lies nearer. By the forces that set off that motion, the phonons' mean energy is 35 meV, and so the Huang–Rhys factor is 73. That makes the band 0.70 eV wide at half its height in the cold, and 0.91 eV at 300 K. The two states' parabolas cross 0.18 eV up, which is the classical barrier to capture without light. Any error in HSE06's gap passes into these energies. One pair of parabolas doesn't describe so long a move, so the phonons' energy, the Huang–Rhys factor and the barrier can't be trusted. The hole is taken from its band's edge, though by this method it first traps itself in this crystal, by 1.22 eV, which would lower the zero-phonon line by as much. In our tests in GaN, this method's emission peaks were 0.15 to 0.9 eV too low.", "At a charge of −1 the extra electrons spread widely from each of the search's usual starting structures that settled in PBEsol, whose conduction band lies too low. So three distorted starting structures were relaxed again at a k-point where that band lies 0.64 eV higher. The lowest structure that kept those electrons localised was relaxed in r²SCAN at the usual k-point, and kept them there too.", "Cl₂, F₂ and O₂ are taken as no richer than at 1000 K and 1 bar, and all else is at 0 K. With the Fermi level less than 1.57 eV above the valence-band top its energy is below zero, so it would form until it had pushed the Fermi level back.", "At a charge of 0 and −1 it has moved so far that it is really an interstitial beside a vacancy. Only the nearest neighbours are listed, so longer bonds may be left out. HSE06 often makes so wide a gap too narrow, by a few tenths of an eV or, in the widest, by over 2 eV, so levels may lie further from one edge or both than is given, and one just inside the true gap may be missed. The edges' error also passes into the formation energies of charged states, and of those with a shallow or localised carrier."], "on_the_method": {"known_error": "Twenty donors' levels were 0.15 eV from measured ones on average, but the seven deeper than 0.1 eV were 0.4 off and the worst 1.4; formation energies were 0.5 eV off for Schottky and Frenkel pairs, nearly all in halides, and a like calculation of neutral oxygen vacancies was 0.8 eV off."}}, "run_times": {"this_property": ["Our DFT code, r²SCAN single point (60 atoms, 16 k-points): 46 s on 4 vCPUs (Intel Xeon).", "Our DFT code, HSE06 single point (60 atoms, 2×2×2 k-mesh): 3.4 min on 32 vCPUs (Intel Xeon).", "Our DFT code, r²SCAN single point with band energies (60 atoms, 3×3×3 k-mesh, bands at 4 k-points): 20 s on 16 vCPUs (Intel Xeon).", "Our DFT code, r²SCAN DFPT Γ-point phonons, permittivity and Born charges with their ground state (60 atoms, 16 k-points, further k-points of its own for the field's response): 4.0 min on 16 vCPUs (Intel Xeon).", "pydefect, finite-size charge corrections, 14 runs: 2 to 4 s each on 4 vCPUs, summing to 38 s.", "Its runs, timed or not, include those on the perfect crystal, and any on an element, but not those behind its hull of competing phases."]}}